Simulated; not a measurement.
{"capacitor": "A film of monoclinic (P2₁/c) HfO₂ (001), 8 cation planes thick, at the polar bulk's lattice, between N-ended TiN(111) electrodes", "model": "It's a periodic stack at 0 K, which starts as one domain with abrupt, coherent interfaces, though the search may move their outermost anions. One slab of the electrode joins the film's top to the next image's bottom, which shorts the capacitor. The cell's area is 78.5 Å², each plane has 6 of the film's cations, and the electrodes are strained onto it. Below, the bulk is a crystal that is held at the film's lattice in the plane, and relaxed across it. Unless a change is named, the film starts stoichiometric, with each face ending in half of a plane of O, one for each outermost cation. Its twofold axis lies in the plane, along the polar bulk's long axis, and is listed first. Polarisation is counted from the cubic fluorite's, with every O kept between its two planes of cations.", "method": "Plane-wave PAW DFT in VASP 6.6.1 at 520 eV, with 2 irreducible k-points, Gaussian smearing of 0.15 eV and no spin. For each face the learned potential PET-MAD proposed structures, from a basin-hopping search of the registry and the outermost atoms' places, at one orientation of the electrode. Where it found several low ones, they were ranked by three DFT steps each, in a film of 6 cation planes whose middle was held as in the bulk. The whole stack's atoms and its third cell vector were then relaxed in r²SCAN+rVV10, with PET-MAD proposing the steps. Every other method is a single point on that structure. A barrier is the distance from the Fermi level to the film's band edge, extrapolated to its outermost cations along the straight line of the electrostatic potential at its middle's atoms, whose slope is the field. In a polar (001) fluorite that line is fitted with a tail from each face, which falls to 31% a plane, so its field is the one that the middle would have without the faces' distortions. r²SCAN+rVV10's edges are those of a crystal that repeats the film's middle, on a Γ-centred mesh and without spin–orbit coupling. Each other method's edges are those, moved by its difference from r²SCAN+rVV10 in the bulk. r²SCAN+rVV10, PBEsol, LDA and RPBE, whose gaps are too small, are each self-consistent in the whole stack, as is TASK, whose gap is wider. The values with HSE06's edges keep r²SCAN+rVV10's potential and Fermi level in the stack. The polarisation is the Berry phase of the crystal that repeats the middle, and the displacement field adds the electrons' response to the film's field, by PBEsol's optical permittivity. A layer's offset is null where it lacks a fifth or more of the bulk's anions. A contact is a pair within 1.2 times the sum of its covalent radii, and isn't a bond where anions lie between two metals.", "known_errors": "These ideal interfaces miss our marks against measured ones, which are rough, oxidised and full of defects. Our 52 barriers with HSE06's edges are a mean of 0.6 eV (28%) off, counting three that we couldn't calculate as wholly wrong, and their changes between electrodes 0.47 eV (94%), with 71% of signs right. In GaN the Fermi level always came out too near the valence band, by up to 1.2 eV. In our own tests, HSE06 in the whole stack differed from its edges alone by a mean of 0.15 eV, and by up to 0.7 (25%). An electrode twice as thick moved two stacks' barriers by up to 0.07 eV (3%), and Quantum ESPRESSO matched VASP's PBEsol barriers to a mean of 0.01 eV (under 1%). These energies have no measured values to be checked against. Faces of nearly the same energy can have very different barriers, and the search can miss a lower one. Between HfO₂, Hf₀.₅Zr₀.₅O₂ and ZrO₂ on one electrode, beyond the usual shift between those films, 30% of the barriers differed by over 0.25 eV (14% of their mean), and the worst by 2.5 eV, which can reverse the change on switching. So such a difference may come from the face that was found, and not from the film or electrode.", "numerical_checks": "The relaxation took 4 DFT points, and left a largest force of 0.025 eV/Å. A single point with spin ended with no moment over 0.05 µB. A finer k-mesh moves PBEsol's barriers by up to 0.005 eV (0.1% of its gap), and the voltage across the film from -0.133 to -0.137 V (by 4%).", "doubts": ["Some of these results are doubtful; see the notes after them."], "the_film's_bulk": {"lattice": "held at the film's in the plane", "atoms_in_its_cell": 12, "that_cell's_r²SCAN+rVV10_edges_A": [5.221, 5.012, 5.23], "angles_deg": [98.7, 90.0, 90.0], "gaps_eV": {"r²SCAN+rVV10": 4.65, "PBEsol": 4.08, "LDA": 4.0, "RPBE": 4.26, "TASK": 5.51, "HSE06": 5.78}, "the_polar_phase's_r²SCAN+rVV10_polarisation_across_the_film_uC_per_cm2": 54.8, "its_PBEsol_optical_permittivity": 5.0}, "the_electrodes": {"crystal": "rock-salt TiN", "face": "N-ended TiN(111)", "r²SCAN+rVV10_bulk_a_b_c_A": [4.222, 4.222, 4.222], "principal_strains_to_fit_the_film_percent": [1.0, 0.7], "atomic_planes": 11, "atoms_in_its_first_plane": {"N": 10}}, "against_the_polar_film": {"about": "Both capacitors have the same atoms and the polar bulk's lattice in the plane, and each has its own lowest interfaces.", "this_film": "It stays monoclinic.", "the_polar_film": "It stays polar, with 127% of the bulk's polarisation across its middle.", "energy_over_the_polar_capacitor_meV_per_formula_unit": {"r²SCAN+rVV10": 12.0, "PBEsol": -10.0, "LDA": 31.0, "RPBE": -126.0, "the_methods_agree_in_sign": "no", "PBEsol_on_a_finer_k-mesh": -10.0}, "the_same_for_the_bulk_crystals_in_that_plane_meV_per_formula_unit": {"r²SCAN+rVV10": -40.0, "PBEsol": -53.0, "LDA": -45.0, "RPBE": -77.0}, "what_the_two_interfaces_and_the_field_add_to_that_difference_J_per_m2": {"r²SCAN+rVV10": 0.51, "PBEsol": 0.42, "LDA": 0.75, "RPBE": -0.49}}, "the_film": {"outcome": "It stays monoclinic.", "between_the_outermost_cation_planes_A": 18.63, "barriers_at_the_bottom_and_top_eV": {"HSE06's edges on r²SCAN+rVV10's line-up": {"for_electrons": [2.46, 2.31], "for_holes": [3.27, 3.42]}, "r²SCAN+rVV10": {"for_electrons": [2.06, 1.91], "for_holes": [2.54, 2.7]}, "PBEsol": {"for_electrons": [1.78, 1.65], "for_holes": [2.25, 2.38]}, "LDA": {"for_electrons": [1.72, 1.58], "for_holes": [2.23, 2.37]}, "RPBE": {"for_electrons": [1.89, 1.75], "for_holes": [2.31, 2.46]}, "TASK": {"for_electrons": [2.54, 2.38], "for_holes": [2.92, 3.08]}, "PBEsol_on_a_finer_k-mesh": {"for_electrons": [1.78, 1.64], "for_holes": [2.25, 2.39]}}, "upward_field_in_the_film_MV_per_cm": {"r²SCAN+rVV10": -0.8, "PBEsol": -0.7, "LDA": -0.7, "RPBE": -0.8, "TASK": -0.9}, "r²SCAN+rVV10_in_the_middle": {"upward_polarisation_of_its_structure_at_no_field_uC_per_cm2": -0.6, "upward_displacement_field_uC_per_cm2": -1.0, "strain_across_the_film_percent": 0.6}, "r²SCAN+rVV10_cation_planes_from_the_bottom": {"height_A": [0.0, 2.8, 5.41, 8.01, 10.61, 13.22, 15.83, 18.63], "cations'_offset_above_their_layer's_anions_A": [null, 0.03, 0.0, 0.0, 0.0, 0.0, -0.04, null], "that_offset_in_the_bulk_A": [0.0, 0.0, 0.0, 0.0, 0.0, 0.0, 0.0, 0.0], "states_at_the_Fermi_level_per_eV_and_cation": [0.0046, 8.2e-05, 4.9e-06, 2.4e-07, 1.7e-07, 2.7e-06, 4.7e-05, 0.0035], "cations'_mean_Bader_charge_e": [2.59, 2.64, 2.64, 2.64, 2.64, 2.64, 2.64, 2.59]}, "r²SCAN+rVV10_interfaces": {"bottom": {"outermost_cations_to_the_electrode's_first_plane_A": 2.99, "that_plane's_buckling_A": 0.37, "outermost_non-metals'_heights_beyond_those_cations_A": {"O": [0.47, 0.53, 0.58, 0.8, 0.85, 0.86]}, "contacts_from_the_film_to_the_electrode": [{"pair": "O–Ti", "per_nm2": 3.8, "shortest_and_mean_A": [1.89, 1.97]}, {"pair": "Hf–N", "per_nm2": 3.8, "shortest_and_mean_A": [2.22, 2.41]}, {"pair": "Hf–Ti", "per_nm2": 14.0, "shortest_and_mean_A": [2.99, 3.53]}], "the_film_is_reconstructed_here": "Its outermost cations lie up to 1.5 Å from the bulk's sites, and its atoms under the outermost cations lie up to 0.7 Å from the bulk's sites.", "Bader_charge_of_the_electrode's_nearer_half_e_per_nm2": -0.27, "outermost_non-metals'_mean_Bader_charges_e": {"O": -1.26}, "search": "PET-MAD relaxed 192 structures, and DFT tried 4. In J/m² over the chosen one they had 0.00, 0.12, 0.09, 0.14 in r²SCAN+rVV10, roughly, and 0.00, 0.06, 0.08, 0.08 on PET-MAD."}, "top": {"outermost_cations_to_the_electrode's_first_plane_A": 3.13, "that_plane's_buckling_A": 0.24, "outermost_non-metals'_heights_beyond_those_cations_A": {"O": [0.44, 0.58, 0.59, 0.87, 0.88, 0.9]}, "contacts_from_the_film_to_the_electrode": [{"pair": "O–Ti", "per_nm2": 3.8, "shortest_and_mean_A": [1.89, 1.98]}, {"pair": "Hf–N", "per_nm2": 2.5, "shortest_and_mean_A": [2.23, 2.28]}, {"pair": "Hf–Ti", "per_nm2": 11.5, "shortest_and_mean_A": [2.98, 3.49]}], "the_film_is_reconstructed_here": "Its outermost cations lie up to 1.6 Å from the bulk's sites, and its atoms under the outermost cations lie up to 0.8 Å from the bulk's sites.", "Bader_charge_of_the_electrode's_nearer_half_e_per_nm2": -0.16, "outermost_non-metals'_mean_Bader_charges_e": {"O": -1.27}, "search": "PET-MAD relaxed 192 structures, and DFT tried 4. In J/m² over the chosen one they had 0.08, 0.00, 0.14, 0.07 in r²SCAN+rVV10, roughly, and -0.03, 0.00, 0.11, 0.13 on PET-MAD."}}, "r²SCAN+rVV10_structure": {"formula": "O96Hf48N60Ti50", "cell_A": [[5.221, 0.0, 0.0], [0.0, 15.035, 0.0], [0.5, 6.31, 36.56]], "only_these_atoms_are_printed": "those from 0.7 Å inside the outermost cations' planes to 3.7 Å outside", "atoms_x_y_z_A": "N 2.79 1.46 -3.15; N 2.78 10.44 -3.11; N 2.83 4.45 -3.10; N 0.11 11.92 -3.06; N 0.18 3.06 -3.04; N 2.66 13.47 -2.98; N 2.76 7.44 -2.91; N 0.25 5.81 -2.91; N 0.22 8.97 -2.90; N 0.15 0.03 -2.78; Ti 4.45 13.45 -2.45; Ti 4.48 7.40 -2.19; Hf 0.06 4.31 -1.20; O 1.68 1.30 -0.86; O 1.57 11.38 -0.85; O 4.11 5.94 -0.80; O 4.23 13.56 -0.58; O 4.35 8.45 -0.53; O 4.42 2.64 -0.47; Hf 0.16 0.37 -0.09; Hf 0.38 10.05 -0.03; O 1.64 4.15 -0.01; Hf 2.69 12.45 0.36; Hf 2.63 2.44 0.39; Hf 3.09 7.16 0.57; O 1.78 8.85 0.67; O 1.49 14.04 0.67; O 3.48 10.89 18.00; Hf 2.15 12.58 18.09; Hf 2.40 7.23 18.17; Hf 2.77 2.35 18.33; Hf 5.16 4.56 18.62; Hf 4.89 9.70 18.63; O 3.76 0.64 18.71; O 1.00 6.24 19.07; O 0.88 11.24 19.21; O 1.05 1.99 19.22; O 3.61 8.31 19.50; O 1.20 13.75 19.51; O 3.78 3.52 19.53; Hf 0.09 0.43 19.92; Ti 0.76 12.34 20.91; Ti 3.38 7.89 21.33; N 5.00 13.92 21.64; N 4.98 10.78 21.65; N 2.45 12.32 21.68; N 2.49 6.28 21.73; N 5.07 1.65 21.77; N 5.11 4.79 21.80; N 5.17 7.83 21.81; N 2.38 9.40 21.81; N 2.40 0.25 21.84; N 2.45 3.25 21.87"}}, "notes_on_the_results": {"doubts": ["In this stack, the bottom electrode's plane 2, counted from the film, rearranged, with atoms 0.6 Å (rms) from its crystal's sites.", "In this stack, the top electrode's plane 2, counted from the film, rearranged, with atoms 0.6 Å (rms) from its crystal's sites.", "In the capacitor that it's compared with, the bottom electrode's planes 1 and 2, counted from the film, rearranged, with atoms up to 0.9 Å (rms) from its crystal's sites."]}, "run_times": ["r²SCAN+rVV10 relaxation of the film's bulk crystal in VASP, 2 runs (12 atoms): 678 to 857 s each on 32 vCPUs (AMD EPYC).", "r²SCAN+rVV10, PBEsol, LDA, RPBE, TASK band edges of the film's bulk crystal in VASP, 2 runs (12 atoms): 100 to 106 s each on 32 vCPUs (AMD EPYC).", "HSE06 band edges of the film's bulk crystal in VASP, 2 runs (12 atoms): 1,671 to 2,133 s each on 32 vCPUs (AMD EPYC).", "r²SCAN+rVV10 Berry phases and PBEsol optical permittivity of the film's bulk crystal in VASP (12 atoms): 1,045 s on 32 vCPUs (AMD EPYC).", "r²SCAN+rVV10 relaxation of an electrode's bulk crystal in VASP (8 atoms): 752 s on 16 vCPUs (AMD EPYC).", "search for an interface's structure with the learned potential PET-MAD, 4 runs (182 atoms): 1,098 to 1,651 s each on 32 vCPUs (AMD EPYC, Intel Xeon).", "first relaxation of a capacitor with the learned potential PET-MAD, 16 runs (218 to 254 atoms): 21 to 49 s each on 8 vCPUs (AMD EPYC, Intel Xeon).", "r²SCAN+rVV10 relaxation of a capacitor in VASP, with steps from PET-MAD, 18 runs (218 to 254 atoms): 4,332 to 16,779 s each on 32 vCPUs (AMD EPYC, Intel Xeon).", "r²SCAN+rVV10 single point of a capacitor in VASP, with Bader charges by critic2, 2 runs (254 atoms): 4,208 to 4,231 s each on 32 vCPUs (AMD EPYC, Intel Xeon).", "PBEsol, LDA, RPBE single points of a capacitor in VASP, 2 runs (254 atoms): 4,520 to 5,092 s each on 32 vCPUs (AMD EPYC, Intel Xeon).", "PBEsol single point of a capacitor in VASP, 2 runs (254 atoms): 7,757 to 8,472 s each on 32 vCPUs (AMD EPYC, Intel Xeon).", "r²SCAN+rVV10 single point of a capacitor with spin in VASP, 2 runs (254 atoms): 6,610 to 8,119 s each on 32 vCPUs (AMD EPYC, Intel Xeon).", "TASK single point of a capacitor in VASP, 2 runs (254 atoms): 4,288 to 4,502 s each on 32 vCPUs (AMD EPYC).", "r²SCAN+rVV10 band edges and Berry phase of a crystal that repeats the film's middle in VASP, 2 runs (12 atoms): 102 to 115 s each on 32 vCPUs (AMD EPYC, Intel Xeon)."]}